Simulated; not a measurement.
{"formula": "YNi2B2C", "space_group": "I4/mmm", "property": "sound speeds, the Debye temperature, and rough estimates of the thermal conductivity", "method": {"name": "Christoffel's equation for sound, starting from the crystal as relaxed in vdW-DF3-opt2", "program": "VASP 6.6.1", "run_in": "vdW-DF3-opt2", "by_quantity": ["Debye temperature, longitudinal speed of sound, transverse speed of sound: vdW-DF3-opt2, from the elastic constants"], "in_general": "The elastic constants, from strained cells in the ground state's own method, give the speeds and the Debye temperature. Cahill's model gives the conductivity of a glass, and Slack's formula a rough one for the crystal, with no scattering calculated and the anharmonicity guessed from Poisson's ratio. In our test on 51 measured crystals, with r²SCAN's elastic constants, Slack's was typically off by a factor of 2.6, either way. The ground state's own program gives the stresses. Our own scripts fit the elastic constants to them, and apply the published formulas."}, "structure": {"cell": {"a": 3.527, "c": 10.35}, "sites": [["Y", "2a", 0, 0, 0], ["Ni", "4d", 0, 0.5, 0.25], ["B", "4e", 0, 0, 0.3559], ["C", "2b", 0, 0, 0.5]], "relaxed_in": "vdW-DF3-opt2", "starting_structure": "a calculated one from the Materials Project"}, "values": {"longitudinal_sound_speed_of_a_polycrystal_in_km/s": 6.88, "shear_sound_speed_of_a_polycrystal_in_km/s": 3.51, "Debye_mean_of_the_sound_speeds_in_km/s": 3.9, "highest_sound_speed_in_any_direction_in_km/s": 7.49, "lowest_sound_speed_in_any_direction_in_km/s": 3.18, "acoustic_impedance_of_a_polycrystal_in_MRayl": 42.6, "Debye_temperature_from_the_elastic_constants_in_K": 526, "least_lattice_thermal_conductivity_at_300_K_by_Cahill's_model_in_W/(m_K)": 1.28, "lattice_thermal_conductivity_at_300_K_by_Slack's_formula_in_W/(m_K)": null}, "notes_on_the_results": {"notes": ["Sound, from the elastic constants by VASP's vdW-DF3-opt2: in a polycrystal 6.88 km/s lengthwise and 3.51 in shear, from a bulk modulus of 192 GPa, a shear modulus of 76.2 GPa and a density of 6.19 g/cm³. Its acoustic impedance is 42.6 MRayl.", "The three waves' speeds in km/s are 6.83, 4.60 and 3.18 along a; 6.67, 3.18 and 3.18 along c. Over all directions they range from 3.18 to 7.49.", "Debye temperature: 526 K, from a mean speed of 3.90 km/s, which is over the single crystal's directions and weights the slowest waves most.", "Cahill's model gives 1.28 W/(m K) at 300 K for the conductivity that its lattice would have as a glass, which is roughly the least that it could have.", "In vdW-DF3-opt2 it is a metal, whose electrons carry and scatter heat, so Slack's estimate is left out."]}, "run_times": {"this_calculation": ["The learned potential PET-OMat, finite-difference Hessian to precondition DFT's relaxation, 4 runs (6 atoms): 8 to 9 s each on 4 vCPUs (AMD EPYC), summing to 33 s.", "VASP, vdW-DF3-opt2 relaxation in a fixed cell for the elastic constants, 4 runs (6 atoms, 19×19×19 k-mesh): from 23 min to 65 min (both of those: 3 steps) on 16 vCPUs (Intel Xeon), summing to 2.9 h.", "Together these used 46 vCPU-hours."]}}